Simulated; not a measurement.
{"formula": "In3Sn2Bi", "space_group": "P2_1/m", "property": "optical response and colour of a metal", "method": {"name": "r²SCAN", "program": "dft", "known_error": "In our tests on 21 metals, its reflectance near 633 nm missed the measured one by 4 percentage points in the median, but by 19 to 28 in copper, TiN and AuAl₂, and in an earlier test by 38 in VN."}, "notes": ["The spectrum is that of independent particles, without local fields or spin–orbit coupling. The free electrons' damping isn't calculated, but taken as 0.1 eV. The transitions between bands are smeared by 0.1 eV, and their lifetimes, which would smooth peaks and dips, are left out.", "A reflectance is a flat surface's at normal incidence, and the colour is that of its mirror reflection in daylight. They and ε are means over polarisations. The film is free-standing and has that mean ε, and the sunlight is AM1.5G. The sphere is far smaller than the wavelength, and a value for a range is a mean over photon energy. The dip is the lowest clear local minimum from 390 to 750 nm, and its place is only rough.", "The lowest plasmon is taken as the first energy at which ε₁ rises through zero with an ε₂ under 2, or under 5 if that zero is sharp. The strongest peak of energy loss can lie far higher. Over 8 eV ε₁ often grazes zero, so the plasmon can be many eV wide, and another zero could have counted. Its energy hasn't been tested against measurement.", "The remaining notes are on the crystal's structure and ground state.", "r²SCAN puts grey tin, the reference for Sn, about 0.1 eV per atom too far below white tin, the metal (against the real difference in Mehl et al., arXiv:2010.07168). So a metal's formation energy can be about 0.1 eV too high for each Sn atom, as our fit to measured intermetallics also finds, with a wide scatter. That changes its energy above the hull only where elemental Sn is a competing phase."], "caution": "The crystal's structure or ground state is in some doubt; see the notes after the results.", "structure": {"cell": {"a": 7.127, "b": 5.728, "c": 8.86, "beta": 110.91}, "sites": [["In", "2e", 0.0861, 0.25, 0.459], ["In", "2e", 0.7482, 0.25, 0.135], ["In", "2e", 0.7559, 0.25, 0.6215], ["Sn", "2e", 0.0724, 0.25, -0.0314], ["Sn", "2e", 0.4025, 0.25, 0.2913], ["Bi", "2e", 0.4166, 0.25, 0.7915]], "relaxed_in": "r²SCAN", "starting_structure": "a calculated one from the Alexandria database"}, "values": {"unscreened_plasma_energy_of_free_electrons_eV": 6.34, "least_unscreened_plasma_energy_over_polarisations_eV": 5.55, "polarisation_of_plasmon_and_onset": "in the direction in which the crystal conducts best", "lowest_plasmon_eV": 12.29, "interband_onset_eV": null, "reflectance_percent": {"450 nm": 84, "550 nm": 81, "633 nm": 80, "650 nm": 80}, "permittivity_at_633_nm": {"ε1": -31, "ε2": 29}, "dip_in_reflectance": {"wavelength_nm": 690, "reflectance_percent": 79}, "interband_ε2": {"0.5 eV": 164, "0.75 eV": 80, "1 eV": 68, "1.25 eV": 53, "1.5 eV": 40, "2 eV": 27, "3 eV": 7.5, "5 eV": 2.9}, "plasmonic_quality_−ε1/ε2_at_633_nm": 1.1, "colour_CIELAB": {"L*": 92, "a*": 0, "b*": -2, "C*": 2}, "sunlight_absorbed_by_an_opaque_piece_percent": 17, "daylight_through_a_10_nm_film_percent": 12, "width_of_hyperbolic_range_eV": 0.0, "absorption_of_a_small_sphere_in_water_um2_per_um3": {"400 to 700 nm": 5.9, "700 to 1350 nm": 1.8}, "mean_interband_ε2_from_800_to_2500_nm": 72}, "ground_state": {"method": "r²SCAN", "program": "dft", "energy_above_hull_meV_per_atom": 71, "magnetic_order": "none"}, "notes_on_the_results": {"notes": ["The free electrons' plasma energy is 6.34 eV (7.1 along b, 6.2 at 32° from a and 5.5 at 53° from c). The plasmon is given for light polarised in the direction in which the crystal conducts best. With the transitions between bands, the lowest plasmon lies at 12.29 eV, where that polarisation's ε₁ rises through zero and ε₂, with the free electrons' part, is 0.25.", "Up to 8 eV, the mean ε₂ of the transitions between bands has a local peak of 3.1 at 5.2 eV. For light polarised in the direction in which the crystal conducts best, the ε₂ of the transitions between bands is already over 1 at 0.3 eV, the lowest energy that is looked at, so no onset is given. A clear window, in which it stays under 1 just above the plasmon, is looked for only where the plasmon lies under 5 eV.", "At 633 nm, depending on the polarisation, the reflectance runs from 77 to 82%, a contrast of 5 points.", "The absorption of a small sphere of it in water has no strong, clear peak between 0.5 and 5 eV, but rises to 159 μm² per μm³ by 5 eV. The sphere's plasmon needs ε₁ near −3.5 and a small ε₂.", "The remaining notes are on the crystal's structure and ground state.", "The crystal's relaxation moved far from the starting structure."]}, "run_times": {"this_property": ["r²SCAN single point with independent-particle optics (12 atoms, 200 k-points, 100-point k-mesh for the optics, 176 bands, k·p interpolation between the k-points): 60 s on 16 vCPUs (Intel Xeon)."]}}